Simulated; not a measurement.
{"formula": "NiSbP", "space_group": "P2_13", "property": "plasma frequency and Fermi velocity", "method": {"name": "r²SCAN", "program": "The DFT code and BoltzTraP2 26.3.1", "known_error": "In our tests on 28 metals, its plasma frequencies missed the measured ones by 13% in the median and were mostly too high, most of all in the magnets Fe and FeSn, at 1.7 and 2.6 times the measured."}, "notes": ["BoltzTraP2 interpolated the bands from 69 irreducible k-points. The sums over the Fermi surface are at 300 K, without spin–orbit coupling. The plasma frequency is Drude's, unscreened. All electrons are taken to have one mean free path λ, which isn't calculated. Correlations that make electrons heavier are left out."], "values": {"plasma_frequency_eV": 2.05, "rms_fermi_velocity_1e5_m_per_s": 3.28, "resistivity_times_mean_free_path_1e-16_ohm_m2": 41.7}, "structure": {"cell": {"a": 5.858}, "sites": [["Ni", "4a", 0.2715, 0.2715, 0.2715], ["Sb", "4a", 0.626, 0.626, 0.626], ["P", "4a", 0.8754, 0.8754, 0.8754]], "relaxed_in": "r²SCAN", "starting_structure": "a calculated one from the Alexandria database"}, "ground_state": {"method": "r²SCAN", "program": "dft", "energy_above_hull_meV_per_atom": 92, "magnetic_order": "none"}, "notes_on_the_results": {"notes": ["On their own k-mesh, these sums have 0.25 states per eV and atom at the Fermi level."]}, "run_times": {"this_property": ["r²SCAN single point with band energies, 2 runs (12 atoms, 250 k-points): 19 s (bands at 35 k-points) and 24 s (bands at 69 k-points) on 4 vCPUs (AMD EPYC).", "r²SCAN single point with band energies (12 atoms, 250 k-points, bands at 320 k-points): 49 s on 16 vCPUs (Intel Xeon).", "BoltzTraP2, band interpolation and Boltzmann transport, 2 runs (12 atoms, 6 bands): 3 s (35 irreducible k-points) and 3 s (69 irreducible k-points) on 4 vCPUs (AMD EPYC).", "Together these used 16 vCPU-minutes."]}}